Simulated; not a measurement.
{"formula": "Rb2SrSnBr6", "space_group": "P2_1/c", "property": "orbital make-up of the electronic states", "method": {"name": "r²SCAN+rVV10, with Löwdin's projections of the states", "program": "our DFT code", "known_error": "In our tests on 61 crystals, our DFT code and VASP agreed within 0.05 eV on a centre and 1 point on a share nine times in ten, but another choice of orbitals often changes a share by 10 to 60% of itself, and typically moves a centre by 0.1 eV, or by 0.3 for an early metal's d and 0.7 for a metal's p."}, "notes": ["Our DFT code projects the states on free atoms' orbitals, made orthogonal by Löwdin's method, and our own script averages over energy, so counts and shares are approximate.", "A shell's centre is the mean energy of the middle 80% of its filled states, over all its element's atoms, and its marks are the means around their 10% and 90% points. Its count includes its share of the bonds, so a formally empty shell has one too.", "Energies are from the valence-band top, and states are counted down to −17 eV. A shell may have gaps between its marks, so its centre is a mean and needn't be a level. Weight in a distant band can pull a mark far out, and the centre too.", "The shares of the highest filled and the lowest empty state are means over any states that are degenerate with them. Those within 0.3 eV can differ, since a flatter band nearby can outweigh that state.", "The rest of the states lies in shells that aren't named, such as most elements' outer s, or in no orbital, as between the atoms. Most metals' empty p shells aren't projected on, so their neighbours' counts and shares take in part of that weight.", "The empty d shell of Sr is projected on for the shares, and not for the counts.", "The d shell of Sr is wide enough to take in part of the neighbours' states, so its weight in the filled states can be too high.", "These states are calculated without spin–orbit coupling, which would split Br 4p, Rb 4p and Sn 5p.", "The remaining notes are on the crystal's structure and ground state.", "The gap of a halide in r²SCAN+rVV10 is typically 25 to 35% too narrow, by our tests.", "With spin–orbit coupling a gap in r²SCAN+rVV10 is usually too narrow, so it needn't be nearer the real one than the gap without."], "structure": {"cell": {"a": 7.684, "b": 8.385, "c": 13.642, "beta": 123.67}, "sites": [["Rb", "4e", 0.2861, 0.0887, 0.7512], ["Sr", "2a", 0, 0, 0], ["Sn", "2d", 0.5, 0, 0.5], ["Br", "4e", 0.1411, 0.0282, 0.2533], ["Br", "4e", 0.2367, 0.6889, 0.0543], ["Br", "4e", 0.3766, 0.193, 0.0545]], "relaxed_in": "r²SCAN+rVV10", "starting_structure": "a calculated one from the Alexandria database"}, "values": {"filled_shells": {"Rb 4p": {"electrons_per_atom": 6.0, "centre_eV": -9.9, "lower_mark_eV": -9.9, "upper_mark_eV": -9.9}, "Sn 5s": {"electrons_per_atom": 2.0, "centre_eV": -4.69, "lower_mark_eV": -6.9, "upper_mark_eV": -0.1}, "Sn 5p": {"electrons_per_atom": 1.4, "centre_eV": null, "lower_mark_eV": null, "upper_mark_eV": -2.7}, "Br 4p": {"electrons_per_atom": 5.6, "centre_eV": -1.92, "lower_mark_eV": -3.0, "upper_mark_eV": -1.2}}, "shares_within_0.3_eV_of_the_valence_band_top_percent": {"Br 4p": 66, "Sn 5s": 28, "Sr 4d": 3, "the rest": 3}, "shares_within_0.3_eV_of_the_conduction_band_bottom_percent": {"Sn 5p": 61, "Br 4p": 11, "Sr 4d": 10, "the rest": 18}, "shares_of_the_highest_filled_state_percent": {"Br 4p": 69, "Sn 5s": 29, "the rest": 2}, "shares_of_the_lowest_empty_state_percent": {"Sn 5p": 62, "Sr 4d": 8, "Br 4p": 8, "the rest": 22}}, "ground_state": {"method": "r²SCAN+rVV10", "program": "our DFT code", "energy_above_hull_meV_per_atom": 39, "magnetic_order": "none"}, "notes_on_the_results": {"notes": ["Part of Sn 5p lies far down, among the s bands, which pull its lower mark down to −14.1 eV, and can pull its centre too, which comes out at −4.26 eV, so neither is given as a value.", "The highest energy at which Rb 4p holds most of the states is −9.80 eV, and the next band begins 3.45 eV above that."]}, "run_times": {"this_property": ["Our DFT code, r²SCAN+rVV10 single point with density of states, 2 runs (20 atoms, 36 k-points, 280-point k-mesh for the density of states): 74 to 85 s each on 16 vCPUs (Intel Xeon).", "Of these, the runs added for the analysis of the shells (methods run: r²SCAN+rVV10) used 23 vCPU-minutes.", "Of these, the runs added for the analysis of the band edges (methods run: r²SCAN+rVV10) used 20 vCPU-minutes.", "A calculation may also rest on runs that weren't added for it."]}}